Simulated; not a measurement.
{"formula": "Co2NiSb6", "space_group": "P-31m", "property": "Bader charges", "method": {"name": "r²SCAN, with Bader's analysis of the density", "program": "our DFT code", "known_error": "In our tests on over 100 crystals, our DFT code's and VASP's mean charges of an element differed by 0.01 e in the median, and by about 0.3 e at most, in perchlorates, where our DFT code's match a calculation with all the electrons."}, "notes": ["A Bader charge is not an oxidation state: in a salt it's usually smaller, and in an alloy it also counts how the atoms share the space.", "Our own script averages the atoms' charges, and gives any maximum of the density on a bond between two like atoms of a non-metal or metalloid to those atoms.", "Electrons between the atoms, as in an electride, count as an atom's unless the density has a maximum there.", "The values leave out spin–orbit coupling.", "The remaining notes are on the crystal's structure and ground state.", "r²SCAN puts the magnetic metals Cr, Fe and Co too low in energy beside many of their compounds, so one that has been made can seem unstable, most of all where that element is among its competing phases."], "structure": {"cell": {"a": 6.493, "c": 5.126}, "sites": [["Co", "2c", "1/3", "2/3", 0], ["Ni", "1b", 0, 0, 0.5], ["Sb", "6k", 0.3489, 0, 0.2583]], "relaxed_in": "r²SCAN", "starting_structure": "a calculated one from the Alexandria database"}, "values": {"mean_charges_e": {"Co": -0.34, "Ni": -0.25, "Sb": 0.16}, "mean_basin_volumes_Å3": {"Co": 13.3, "Ni": 14.5, "Sb": 24.3}}, "ground_state": {"method": "r²SCAN", "program": "our DFT code", "energy_above_hull_meV_per_atom": 107, "magnetic_order": "none"}, "run_times": {"this_property": ["Our DFT code, r²SCAN single point with Bader charges (9 atoms, 640 k-points): 53 s on 4 vCPUs (Intel Xeon)."]}}